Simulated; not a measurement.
{"material": "MnSb on β-Ga₂O₃(001)", "family": "contacts to zinc oxide and gallium oxide", "design": {"semiconductor": "beta-Ga2O3", "face": "(001)", "contact": "MnSb"}, "method": "Our DFT code. The contact is strained by up to 7% to fit the semiconductor's face, in up to eight orientations. For each, the learned potential PET-MAD searches where the two crystals end and how their outer atoms lie. Cells are ranked by its interface energy plus its energy for straining 1 nm of the contact. The lowest four, of those within 0.4 J/m² of the lowest, are relaxed in r²SCAN with PAW at 480 eV. Each alternates semiconductor and contact, with no vacuum and two interfaces, which are searched separately. Unless the face is polar, its barrier is the mean of the two. The electrostatic potential in the semiconductor's middle places the bulk's HSE06 band edges against r²SCAN's Fermi level, and the result is the mean over the cells. A cell's k-mesh is shifted to leave out the zone's centre and its other high-symmetry points, so that r²SCAN's narrow gap holds the Fermi level back less. VASP supplied the edges' small steps from the k-mesh to the true extrema, and the valence edge's rise by spin–orbit coupling.", "check_against_measurements": {"summary": "This method failed its comparison with measurements on such contacts. Against published electron barriers of 28 contacts on ZnO and β-Ga₂O₃, it was 0.57 eV off (root mean square), and 0.28 eV too low on average. The difference between two contacts was 0.75 eV off, which is worse than the 0.25 eV of predicting none, as it makes barriers vary with the metal far more than measured ones do. Compounds and interface energies are unchecked. That comparison came before the search was made to favour stoichiometric faces, and a rerun of most of its cases was still worse than predicting none. The calculated gaps of ZnO and β-Ga₂O₃ are only 2.50 and 4.19 eV, against a measured 3.35 (as quoted in Allen's thesis, University of Canterbury, 2008) and 4.88 (as quoted by Mock et al., Physical Review B 96, 245205, 2017), so hole barriers are probably too low. So these values are this method's, and aren't known to be a real contact's.", "properties": {}}, "no_result": "1 of its 1 cells gave no result, as their electrons didn't reach self-consistency, their distances or energies were impossible, or their runs were lost.", "run_times": ["structure search with the learned potential PET-MAD (216 atoms): 779 s on 16 vCPUs (AMD EPYC)."]}